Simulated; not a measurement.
{"formula": "BaRhTeO6", "space_group": "P312", "property": "infrared spectrum", "method": {"name": "r²SCAN, from the harmonic vibrations at Γ and the Born charges, with those charges from Berry phases, and with the electronic permittivity in HSE06", "program": "dft", "known_error": "In our tests of r²SCAN on 200 measured infrared and Raman lines of 41 crystals, half of the frequencies were within 1.6% and nine in ten within 7%, soft ones worst, but no intensity was compared with a measurement; none of those tests was on a magnet."}, "notes": ["In our tests HSE06's electronic permittivity was 5% below the measured one in MnO, and 7 to 25% below PBEsol+U's in four oxides.", "By symmetry, the optical modes are 3A1, seen in Raman spectra alone; 5A2, seen in infrared spectra alone; and 8E, seen in both Raman and infrared spectra.", "Only a few kinds of bond are examined in naming a mode's motion, so it may also stretch others.", "The magnetic order has less symmetry than the atoms, and the modes are averaged over its domains, so any splitting that it causes is left out.", "The lines are at their harmonic, transverse frequencies. Stability away from Γ wasn't calculated. Intensities are areas, averaged over directions and for a mole of the formula as it's written. A relative one has the largest as 100, and is null where symmetry forbids the line. Brackets give the direction of the field that is absorbed. Only the main shares of the kinetic energy are given.", "The values leave out spin–orbit coupling.", "The remaining notes are on the crystal's structure and ground state.", "The magnetic orders were compared without spin–orbit coupling, which is strong on Rh, and can change which is lowest.", "r²SCAN can choose the wrong magnetic order, or give one to a crystal that really has none."], "caution": "The crystal's structure or ground state is in some doubt; see the notes after the results.", "values": {"infrared_active_lines": 13, "strongest_line_cm-1": 459, "its_intensity_km_per_mol": 2975, "total_intensity_km_per_mol": 5450, "highest_polar_longitudinal_frequency_cm-1": 690, "lines": [{"frequency_cm-1": 92, "symmetry": "E (⊥ c)", "relative_intensity": 4, "raman_active": true, "kinetic_energy": "Ba 70%"}, {"frequency_cm-1": 117, "symmetry": "A2 (∥ c)", "relative_intensity": 4, "raman_active": false, "kinetic_energy": "Ba 62%, O 22%"}, {"frequency_cm-1": 197, "symmetry": "A2 (∥ c)", "relative_intensity": 0, "raman_active": false, "kinetic_energy": "Te 54%, Rh 38%"}, {"frequency_cm-1": 216, "symmetry": "E (⊥ c)", "relative_intensity": 3, "raman_active": true, "kinetic_energy": "O 98%"}, {"frequency_cm-1": 241, "symmetry": "A2 (∥ c)", "relative_intensity": 1, "raman_active": false, "kinetic_energy": "O 84%"}, {"frequency_cm-1": 284, "symmetry": "A1", "relative_intensity": null, "raman_active": true, "kinetic_energy": "O 100%"}, {"frequency_cm-1": 302, "symmetry": "E (⊥ c)", "relative_intensity": 21, "raman_active": true, "kinetic_energy": "O 82%, Te 17%"}, {"frequency_cm-1": 320, "symmetry": "E (⊥ c)", "relative_intensity": 0, "raman_active": true, "kinetic_energy": "Rh 54%, Te 33%"}, {"frequency_cm-1": 459, "symmetry": "E (⊥ c)", "relative_intensity": 100, "raman_active": true, "kinetic_energy": "O 86%", "motion": "stretches Rh–O"}, {"frequency_cm-1": 523, "symmetry": "E (⊥ c)", "relative_intensity": 7, "raman_active": true, "kinetic_energy": "O 99%", "motion": "stretches Rh–O"}, {"frequency_cm-1": 554, "symmetry": "A2 (∥ c)", "relative_intensity": 0, "raman_active": false, "kinetic_energy": "O 94%", "motion": "stretches Te–O and Rh–O"}, {"frequency_cm-1": 558, "symmetry": "E (⊥ c)", "relative_intensity": 12, "raman_active": true, "kinetic_energy": "O 96%", "motion": "stretches Te–O"}, {"frequency_cm-1": 598, "symmetry": "A1", "relative_intensity": null, "raman_active": true, "kinetic_energy": "O 100%", "motion": "stretches Rh–O"}, {"frequency_cm-1": 622, "symmetry": "A2 (∥ c)", "relative_intensity": 24, "raman_active": false, "kinetic_energy": "O 72%, Rh 17%", "motion": "stretches Rh–O and Te–O"}, {"frequency_cm-1": 663, "symmetry": "E (⊥ c)", "relative_intensity": 5, "raman_active": true, "kinetic_energy": "O 95%", "motion": "stretches Te–O"}, {"frequency_cm-1": 667, "symmetry": "A1", "relative_intensity": null, "raman_active": true, "kinetic_energy": "O 100%", "motion": "stretches Te–O"}]}, "structure": {"cell": {"a": 5.238, "c": 5.807}, "sites": [["Ba", "1a", 0, 0, 0], ["Rh", "1d", "1/3", "2/3", 0.5], ["Te", "1f", "2/3", "1/3", 0.5], ["O", "6l", 0.3844, 0.0073, 0.6891]], "relaxed_in": "r²SCAN", "starting_structure": "a calculated one from the Alexandria database"}, "ground_state": {"method": "r²SCAN", "program": "dft", "energy_above_hull_meV_per_atom": 7, "magnetic_order": "antiferromagnetic", "kind_of_order_is_decided_in_this_method": false}, "notes_on_the_results": {"notes": ["The Born charges, as means over directions and each element's atoms, are 2.99 for Ba, 2.98 for Rh, 4.89 for Te and −1.81 for O. A line's dipole needn't follow from the mean Born charges, since their principal values run from 2.54 to 3.88 for Ba, from 1.74 to 3.60 for Rh, from 2.17 to 6.25 for Te and from −2.83 to −0.86 for O.", "The remaining notes are on the crystal's structure and ground state.", "The magnetic order is undecided, since the lowest states are too close to rank with confidence.", "The gap depends on the order: in r²SCAN and on the same k-points, another state, with a net moment of 1.0 μB per formula unit, has a gap that is 0.19 eV narrower.", "In its magnetic order, a distortion strains the crystal by up to 0.8% and shifts atoms by up to 0.07 Å, which is averaged out in the structure that is given.", "Without a U, the gap in r²SCAN of a compound with moments on an open d shell can be several times too narrow."]}, "run_times": {"this_property": ["r²SCAN finite-difference Γ-point phonons with their ground state (36 atoms, 75 k-points, spin-polarised): 51 min on 16 vCPUs (AMD EPYC).", "r²SCAN single point with Berry-phase polarisation, 55 runs (36 atoms, 100 k-points, spin-polarised): 47 s to 7.8 min each on 16 vCPUs, summing to 1.9 h.", "HSE06 single point (36 atoms, 18 k-points, spin-polarised): 1.8 min on 16 vCPUs (AMD EPYC).", "HSE06 DFPT permittivity and Born charges with their ground state (36 atoms, 18 k-points, further k-points of its own for the field's response, spin-polarised): 15 min on 32 vCPUs (AMD EPYC).", "Together these used 52 vCPU-hours."]}}